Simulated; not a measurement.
{"formula": "BN", "space_group": "F-43m", "property": "a dopant's or impurity's charge states, levels and formation energy", "of": {"defect": "Nb on B's site"}, "series": ["Guests on B's site in BN (F-43m)", "Nb on B's site in different crystals"], "results": {"r²SCAN": {"method": {"name": "r²SCAN supercell at one k-point, searched from several starting structures in PBEsol, corrected for its size, and set against HSE06's band edges, with the energies of the states that are stable or nearly so from a larger supercell of 280 atoms", "program": "VASP 6.6.1 for the supercells and the alignment of the band edges, and our DFT code for the host's permittivities, gap in HSE06 and competing phases, with our own scripts for the search, the relaxations and the size correction", "known_error": "As it's run here, against 33 measured levels of 4d and 5d metals on a site (21 in Si or Ge), this method was 0.18 eV off on average, or 14% of the gap (35% at worst), and mostly too high, where guessing mid-gap is 26% off. Any that it didn't find in the gap (5) count as at its edge. That passed our mark. The tests of the method as it's run here weren't blind: the calculation, and our rules for which values count, were refined after results on those cases had been seen, though nothing was fitted to them. Formation energies were checked only for 8 interstitial 3d metals in Si, and were 0.43 eV (16%) from measured ones on average, and mostly too low.", "formation_energies": "They are VASP's, all lowered by 0.10 eV, which is our DFT code's difference from it on single points at a charge of +1, each with its own elements. That is because VASP's PAW files here are lighter."}, "values": {"host_band_gap_in_HSE06_eV": 5.79, "stable_charges": [2, 1, 0], "transition_levels": [{"charges": "+2/+1", "above_valence_band_eV": 2.09, "below_conduction_band_eV": 3.7}, {"charges": "+1/0", "above_valence_band_eV": 3.53, "below_conduction_band_eV": 2.26}], "formation_energy_with_fermi_level_at_valence_band_top_eV": {"+2": 5.14, "+1": 7.22, "0": 10.75, "-1": 17.01}, "formation_energy_with_fermi_level_in_mid_gap_eV": 10.12, "growth_for_these_energies": {"favours_the_defect": "most", "chemical_potentials_from_elements_at_0_K_eV": {"Nb": -0.86, "B": -0.84}, "in_equilibrium_with": ["solid NbN from the Materials Project"]}, "unpaired_electrons": {"+2": 0, "+1": 1, "0": 2}, "capture_of_a_carrier": {"charge_before": 0, "captures": "hole", "zero_phonon_line_eV": 3.53, "relaxation_energy_eV": 0.45, "mean_phonon_energy_meV": 130, "huang_rhys_factor": 3.4, "classical_barrier_to_nonradiative_capture_eV": 5.28, "emission_peak_if_radiative_eV": 3.08, "emission_width_at_300_K_eV": 0.57}}, "bader_charges": {"method": "Bader's partition of r²SCAN's density in our DFT code, on VASP's structures and spins, in units of e. They are usually much smaller than formal charges.", "by_the_cell's_charge": {"+2": {"guest": 2.41, "atom_that_it_replaces": 2.26, "nearest_neighbours": [{"element": "N", "count": 4, "mean_charge": -1.96, "in_the_perfect_crystal": -2.26}]}, "+1": {"guest": 2.07, "atom_that_it_replaces": 2.26, "nearest_neighbours": [{"element": "N", "count": 4, "mean_charge": -2.06, "in_the_perfect_crystal": -2.26}]}, "0": {"guest": 1.68, "atom_that_it_replaces": 2.26, "nearest_neighbours": [{"element": "N", "count": 4, "mean_charge": -2.15, "in_the_perfect_crystal": -2.26}]}}}, "second_code": {"method": "Our DFT code repeated the stable states in r²SCAN as single points on VASP's structures and spins, with its own PAW files and its own energies of the elements. It then searched each for a lower electronic state, with the spin free and the atoms held. The structures, the band edges, any change in a larger supercell and any hydrogen-like estimate are taken from the first calculation, so those aren't checked.", "levels_above_valence_band": {"(+2/+1)": {"VASP_eV": 2.09, "dft_eV": 2.08, "difference_as_percent_of_the_gap": -0.1}, "(+1/0)": {"VASP_eV": 3.53, "dft_eV": 3.52, "difference_as_percent_of_the_gap": -0.2}}, "formation_energy_from_the_elements_in_mid_gap": {"VASP_eV": 10.2, "dft_eV": 10.09, "difference_as_percent": -1.0}, "search_by_charge": {"+2": "It found no state more than 0.05 eV lower.", "+1": "It found no state more than 0.05 eV lower.", "0": "It found no state more than 0.05 eV lower."}}, "g0w0": {"method": "Our DFT code ran G₀W₀ from r²SCAN, without spin–orbit coupling, on the host's own cell, with a k-mesh of 6×6×6, and on the defect's closed shells, with the supercell's 128 sites and one k-point. A closed shell's quasiparticle gives the level with the atoms held, and our own code corrects that for the cell's size, taking its charge as a point. VASP's energy of the relaxation that follows is added where an electron leaves, and subtracted where one arrives. A level that takes several electrons at once is the mean of its steps. These levels weren't converged in the cell's size or checked against measurements, and a d or f level can depend strongly on the functional from which G₀W₀ starts.", "host's_gap_eV": 6.64, "levels": {"(+2/+1)": {"r²SCAN's_level_as_percent_of_HSE06's_gap": 36, "G₀W₀'s_level_above_its_valence_band_eV": 2.27, "as_percent_of_its_gap": 34, "steps": [{"from_charge": 2, "to_charge": 1, "G₀W₀'s_level_with_the_atoms_held_eV": 2.84, "r²SCAN's_relaxation_energy_eV": 0.49, "change_in_a_larger_supercell_eV": -0.08}]}}}}, "HSE06": {"method": {"name": "HSE06 supercell at one k-point, with the atoms relaxed from where r²SCAN left them after a search in PBEsol, and corrected for its size, with r²SCAN's changes of energy in a larger supercell of 280 atoms", "program": "Our DFT code, after the semilocal runs in VASP 6.6.1, with our own scripts for the search, the relaxations and the size correction", "known_error": "As it's run here, against 33 measured levels of 4d and 5d metals on a site (21 in Si or Ge), this method was 0.12 eV off on average, or 10% of the gap (32% at worst), and mostly too high, where guessing mid-gap is 26% off. Any that it didn't find in the gap (6) count as at its edge. That passed our mark. The tests of the method as it's run here weren't blind: the calculation, and our rules for which values count, were refined after results on those cases had been seen, though nothing was fitted to them."}, "values": {"host_band_gap_eV": 5.79, "stable_charges": [2, 1, 0], "transition_levels": [{"charges": "+2/+1", "above_valence_band_eV": 1.8, "below_conduction_band_eV": 3.99}, {"charges": "+1/0", "above_valence_band_eV": 3.37, "below_conduction_band_eV": 2.42}], "capture_of_a_carrier": {"charge_before": 0, "captures": "hole", "zero_phonon_line_eV": 3.37, "relaxation_energy_eV": 0.46, "mean_phonon_energy_meV": 129, "huang_rhys_factor": 3.5, "classical_barrier_to_nonradiative_capture_eV": 4.62, "emission_peak_if_radiative_eV": 2.91, "emission_width_at_300_K_eV": 0.58}}}, "DD-RSH-CAM": {"method": {"name": "DD-RSH-CAM supercell at one k-point, with the atoms relaxed from where r²SCAN left them after a search in PBEsol, and corrected for its size, with r²SCAN's changes of energy in a larger supercell of 280 atoms", "program": "Our DFT code, after the semilocal runs in VASP 6.6.1, with our own scripts for the search, the relaxations and the size correction", "known_error": "As it's run here, against 31 measured levels of 4d and 5d metals on a site (21 in Si or Ge), this method was 0.17 eV off on average, or 13% of the gap (32% at worst), and mostly too high, where guessing mid-gap is 25% off. Any that it didn't find in the gap (6) count as at its edge. That passed our mark. It gave no value for 2 more. The tests of the method as it's run here weren't blind: the calculation, and our rules for which values count, were refined after results on those cases had been seen, though nothing was fitted to them."}, "values": {"host_band_gap_eV": 6.54, "stable_charges": [2, 1, 0], "transition_levels": [{"charges": "+2/+1", "above_valence_band_eV": 2.22, "below_conduction_band_eV": 4.32}, {"charges": "+1/0", "above_valence_band_eV": 3.75, "below_conduction_band_eV": 2.79}], "capture_of_a_carrier": {"charge_before": 0, "captures": "hole", "zero_phonon_line_eV": 3.75, "relaxation_energy_eV": 0.46, "mean_phonon_energy_meV": 133, "huang_rhys_factor": 3.4, "classical_barrier_to_nonradiative_capture_eV": 5.92, "emission_peak_if_radiative_eV": 3.3, "emission_width_at_300_K_eV": 0.58}}}}, "agreement": "The functionals r²SCAN, HSE06 and DD-RSH-CAM agree that this defect can turn positive (a donor level), and that it is stable at a charge of +2, +1 and 0. A level counts here however deep it is, and needn't dope the crystal. Of the levels that can be compared, (+2/+1) differs most: r²SCAN, HSE06 and DD-RSH-CAM put it 36%, 31% and 34% of the way up their gaps, and differ by 5% of the gap. These results aren't independent: the hybrids start from r²SCAN's structures and spins, or from each other's, and try no other charge, and r²SCAN takes HSE06's band edges.", "formation_energy_from_the_elements_in_mid_gap": {"about": "The guest comes from its element at 0 K, and any atom that it replaces returns to its own, so no compound limits their chemical potentials. The Fermi level is in the middle of HSE06's gap, and each method has its own lowest charge there. The elements have r²SCAN's structures and magnetic orders in each method, but for weak moments and moves worth under 0.05 eV, and any change that r²SCAN found in a larger supercell is added in each. Unless it's noted otherwise, the r²SCAN and rev-vdW-DF2 values are VASP's, shifted by our DFT code's difference from it on single points in r²SCAN. The HSE06 value comes from the same code and supercells as its levels, with no dispersion forces. The rev-vdW-DF2 value comes from single points in VASP on r²SCAN's structures and spins, at each charge within 0.5 eV of the lowest in r²SCAN. HSE06's and rev-vdW-DF2's formation energies haven't been checked against measurements. HSE06's value rests on elemental Nb, and a hybrid is poorly suited to a metal with partly filled d bands.", "r²SCAN": {"program": "VASP, shifted towards our DFT code", "charge": 1, "energy_eV": 10.09}, "HSE06": {"program": "our DFT code", "charge": 1, "energy_eV": 9.96, "by_charge_with_fermi_level_at_valence_band_top_eV": {"+2": 5.26, "+1": 7.07, "0": 10.44}}, "rev-vdW-DF2": {"program": "VASP, shifted towards our DFT code", "charge": 1, "energy_eV": 10.37}, "agreement": {"on_the_sign": "they agree", "spread_eV": 0.41, "spread_as_percent_of_the_mean_size": 4}}, "explaining_quantities": {"about": "These are for the first supercell, and the charges that came out stable, except those whose energy is only an estimate. Each functional relaxes from the last one's structure, and stops once it's predicted to gain under 8 meV more (16 in r²SCAN, after its first step), so distances may be a few hundredths of an Å off its own minimum, or still the last one's. One k-point can split bonds that should be equal, by as much as 6% for a soft centre in a narrow gap, and so a splitting of that size doesn't show a real distortion. A guest's move off its site may be false too. Orbitals are Kohn–Sham ones at the supercell's one k-point, which misses the band edges, and count from that functional's own valence-band top with no correction for the cell's charge, so they aren't transition levels. The nearest atoms needn't all be bonded.", "host_band_edges_on_r²SCAN's_structure_with_the_mean_potentials_aligned": {"r²SCAN": {"valence_band_top_eV": 0.0, "conduction_band_bottom_eV": 4.98}, "HSE06": {"valence_band_top_eV": -0.7, "conduction_band_bottom_eV": 5.09}}, "host_static_permittivity_in_r²SCAN_principal_values": [6.9, 6.9, 6.9], "r²SCAN": {"moments_and_shares": "within VASP's atomic spheres", "nearest_atoms_of_the_replaced_atom_Å": {"N": [1.56, 1.56, 1.56, 1.56]}, "by_charge": {"+2": {"nearest_atoms_Å": {"N": [1.84, 1.85, 1.85, 1.85]}, "guest_off_its_site_Å": 0.04, "largest_move_of_a_host_atom_Å": 0.3, "the_cell's_moment_μB": 0, "highest_filled_orbital": {"eV": -0.33, "percent_on_the_guest": 0}, "lowest_empty_orbital": {"eV": 2.21, "percent_on_the_guest": 77}}, "+1": {"no_atom_moved_in_this_functional": true, "nearest_atoms_Å": {"N": [1.87, 1.87, 1.88, 1.88]}, "guest_off_its_site_Å": 0.04, "largest_move_of_a_host_atom_Å": 0.33, "the_cell's_moment_μB": 1, "moment_on_the_guest_μB": 0.77, "highest_filled_orbital": {"eV": 2.46, "percent_on_the_guest": 79}, "lowest_empty_orbital": {"eV": 3.06, "percent_on_the_guest": 79}}, "0": {"nearest_atoms_Å": {"N": [1.9, 1.9, 1.91, 1.92]}, "guest_off_its_site_Å": 0.02, "largest_move_of_a_host_atom_Å": 0.35, "the_cell's_moment_μB": 2, "moment_on_the_guest_μB": 1.49, "highest_filled_orbital": {"eV": 3.52, "percent_on_the_guest": 82}, "lowest_empty_orbital": {"eV": 5.36, "percent_on_the_guest": 31}}}}, "HSE06": {"moments_and_shares": "Hirshfeld's and Voronoi's, in our DFT code", "nearest_atoms_of_the_replaced_atom_Å": {"N": [1.56, 1.56, 1.56, 1.56]}, "by_charge": {"+2": {"nearest_atoms_Å": {"N": [1.83, 1.84, 1.85, 1.85]}, "guest_off_its_site_Å": 0.04, "largest_move_of_a_host_atom_Å": 0.3, "the_cell's_moment_μB": 0, "highest_filled_orbital": {"eV": -0.36, "percent_on_the_guest": 0}, "lowest_empty_orbital": {"eV": 3.2, "percent_on_the_guest": 59}}, "+1": {"nearest_atoms_Å": {"N": [1.87, 1.87, 1.88, 1.88]}, "guest_off_its_site_Å": 0.03, "largest_move_of_a_host_atom_Å": 0.33, "the_cell's_moment_μB": 1, "moment_on_the_guest_μB": 0.7, "highest_filled_orbital": {"eV": 2.29, "percent_on_the_guest": 61}, "lowest_empty_orbital": {"eV": 4.17, "percent_on_the_guest": 60}}, "0": {"nearest_atoms_Å": {"N": [1.9, 1.9, 1.91, 1.91]}, "guest_off_its_site_Å": 0.02, "largest_move_of_a_host_atom_Å": 0.35, "the_cell's_moment_μB": 2, "moment_on_the_guest_μB": 1.37, "highest_filled_orbital": {"eV": 3.46, "percent_on_the_guest": 62}, "lowest_empty_orbital": {"eV": 6.18, "percent_on_the_guest": 14}}}}, "DD-RSH-CAM": {"moments_and_shares": "Hirshfeld's and Voronoi's, in our DFT code", "nearest_atoms_of_the_replaced_atom_Å": {"N": [1.56, 1.56, 1.56, 1.56]}, "by_charge": {"+2": {"nearest_atoms_Å": {"N": [1.83, 1.84, 1.84, 1.84]}, "guest_off_its_site_Å": 0.04, "largest_move_of_a_host_atom_Å": 0.29, "the_cell's_moment_μB": 0, "highest_filled_orbital": {"eV": -0.38, "percent_on_the_guest": 0}, "lowest_empty_orbital": {"eV": 4.1, "percent_on_the_guest": 59}}, "+1": {"nearest_atoms_Å": {"N": [1.87, 1.87, 1.88, 1.88]}, "guest_off_its_site_Å": 0.03, "largest_move_of_a_host_atom_Å": 0.32, "the_cell's_moment_μB": 1, "moment_on_the_guest_μB": 0.71, "highest_filled_orbital": {"eV": 2.19, "percent_on_the_guest": 61}, "lowest_empty_orbital": {"eV": 5.04, "percent_on_the_guest": 60}}, "0": {"nearest_atoms_Å": {"N": [1.89, 1.9, 1.91, 1.91]}, "guest_off_its_site_Å": 0.02, "largest_move_of_a_host_atom_Å": 0.35, "the_cell's_moment_μB": 2, "moment_on_the_guest_μB": 1.38, "highest_filled_orbital": {"eV": 3.35, "percent_on_the_guest": 62}, "lowest_empty_orbital": {"eV": 6.99, "percent_on_the_guest": 13}}}}}, "structure": {"host": {"relaxed_in": "r²SCAN", "relaxed_by": "our DFT code", "cell": {"a": 3.61}, "sites": [["B", "4a", 0, 0, 0], ["N", "4c", 0.25, 0.25, 0.25]], "starting_structure": "a measured one from the Crystallography Open Database"}, "defect_in_r²SCAN": {"supercell_vectors_Å": [[-7.219, 0.0, 7.219], [0.0, 7.219, 7.219], [-7.219, 7.219, 0.0]], "the_16_nearest_atoms_from_the_guest_by_charge_Å": {"+2": [["N", 1.08, 1.08, 1.03], ["N", -1.08, -1.08, 1.03], ["N", 1.05, -1.05, -1.1], ["N", -1.05, 1.04, -1.11], ["B", 0.0, 1.88, 1.84], ["B", 1.88, 0.0, 1.84], ["B", -1.88, 0.0, 1.84], ["B", 0.0, -1.88, 1.84], ["B", -1.87, 1.87, -0.03], ["B", 1.87, -1.87, -0.03], ["B", 1.88, 1.87, -0.04], ["B", -1.88, -1.88, -0.04], ["B", 0.0, 1.86, -1.91], ["B", 1.87, 0.0, -1.91], ["B", -1.87, -0.01, -1.91], ["B", -0.01, -1.87, -1.91]], "+1": [["N", 1.09, 1.08, 1.06], ["N", -1.09, -1.08, 1.06], ["N", 1.06, -1.06, -1.14], ["N", -1.06, 1.06, -1.14], ["B", 0.02, 1.87, 1.83], ["B", -0.02, -1.87, 1.83], ["B", -1.85, 1.85, -0.06], ["B", 1.85, -1.85, -0.06], ["B", -1.87, -0.02, 1.83], ["B", 1.87, 0.02, 1.83], ["B", 1.86, 1.86, -0.02], ["B", -1.86, -1.86, -0.02], ["B", -0.01, 1.86, -1.91], ["B", 0.01, -1.86, -1.91], ["B", -1.86, 0.01, -1.91], ["B", 1.86, -0.01, -1.91]], "0": [["N", -1.1, -1.11, 1.08], ["N", 1.1, 1.09, 1.09], ["N", -1.11, 1.08, -1.12], ["N", 1.1, -1.12, -1.12], ["B", 0.03, 1.84, 1.85], ["B", -1.86, -0.05, 1.84], ["B", 1.86, 0.02, 1.84], ["B", 1.86, 1.84, 0.02], ["B", -1.86, 1.84, -0.05], ["B", -0.04, -1.87, 1.84], ["B", -0.04, 1.84, -1.87], ["B", -1.85, -1.87, 0.02], ["B", 1.85, -1.87, -0.05], ["B", 1.85, -0.05, -1.87], ["B", -1.86, 0.02, -1.87], ["B", 0.03, -1.87, -1.87]]}}}, "notes": {"on all the methods": ["Charges from +2 to −2 were calculated, in a supercell of 128 atoms whose images lie 10.2 Å apart. There, at one mean-value k-point, away from Γ, VASP relaxed 37 defect structures with PBEsol, and then, with r²SCAN, the best at each charge that the defect held. A relaxation stops, often at its first step in the second functional, once it is predicted to gain under 4 meV more in the first or 8 meV in the second (16 after its first step), and that gain is counted. One that runs out of steps may have up to 50 meV left. The size correction (after Kumagai and Oba) uses a static permittivity of 6.9. Of the structures in PBEsol, 16 began from random distortions, at charges of +2, +1, 0 and −1. Where PBEsol left other forms near the best there, the lowest few were relaxed in r²SCAN too. That stage found no clearly lower state that is counted.", "Only the nearest neighbours are listed, so longer bonds may be left out.", "Every value leaves out spin–orbit coupling, which in r²SCAN hardly changes the host's gap.", "The host was relaxed with its symmetry kept. On a coarser k-mesh that both codes took, VASP's gap with the supercell's PAW files differs from our DFT code's in HSE06 by −0.008 eV (−0.1%), and in DD-RSH-CAM by −0.005 eV (−0.1%).", "DD-RSH-CAM's share of exact exchange comes from the electronic permittivity in r²SCAN, and wasn't made self-consistent. Fitted to the screening in the random-phase approximation on r²SCAN's bands, its inverse range is 1.65 Å⁻¹.", "The search can still miss a lower structure. In 91 settled defects of a random sample, twelve further random starting structures at each charge that they held lowered the least energy at some Fermi level by over 0.1 eV in 11, in r²SCAN's first supercell. The median of those falls was 0.4 eV (17% of the gap), and the largest 1.9 eV. Counting unstable charges too, 27 of 424 states fell by over 0.1 eV. This record's values include no such further random structures.", "To scale any error here, 0.1 eV is 1.7% of this crystal's gap in HSE06. The tests and other runs of ours that the methods' notes cite mostly used earlier builds of the programs."], "on r²SCAN": ["Aligned by the mean electrostatic potential, HSE06's valence-band top lies 0.70 eV below r²SCAN's, and its conduction-band bottom 0.11 eV above r²SCAN's, whose gap is 4.98 eV with the supercell's settings. Unless it is said below, a deep level stays put while those edges move, so its depth changes by that edge's shift.", "With r²SCAN, VASP also relaxed the states that are stable or nearly so in a larger supercell, of 280 atoms whose images lie 13.0 Å apart, and corrected them likewise. That changed their energies by −0.21 eV at +2, −0.29 eV at +1 and −0.42 eV at 0. The results include those changes, while the structures and the relaxation that follows a capture are the first cell's. Any other charge takes the change of the nearest one that was repeated. Counting from the valence-band top, the first cell alone gave (+2/+1) at 2.17 eV; (+1/0) at 3.66 eV. A still larger cell might move (+1/0) and the formation energy by up to as much again, either way.", "No negative state was found to be stable in the gap (though the crossing (0/−1) lies only 0.46 eV inside the conduction band).", "At a charge of +2, it has 4 N at 1.85 Å, where B had 4 N at 1.56 Å. At a charge of +1, with one unpaired electron and 87% of the atoms' spin on one Nb, it has 4 N at 1.88 Å, where B had 4 N at 1.56 Å. At a charge of 0, with two unpaired electrons and 89% of the atoms' spin on one Nb, it has 4 N at 1.90 to 1.92 Å, where B had 4 N at 1.56 Å.", "At a charge of 0 the defect can capture a hole from the valence-band top, which frees 3.53 eV. The atoms then move, by 0.6 amu^½ Å in mass-weighted distance, and give 0.45 eV to phonons, so the emission peaks at 3.08 eV. Of that relaxation, 0.17 eV is the correction for the cell's size, mostly for the ions' polarisation beyond it. The motion and its forces are only those within the cell. By the forces that set off that motion, the phonons' mean energy is 130 meV, and so the Huang–Rhys factor is 3.4. That makes the band 0.57 eV wide at half its height in the cold, and 0.57 eV at 300 K. The two states' parabolas cross 5.3 eV up, which is the classical barrier to capture without light. Any error in HSE06's gap passes into these energies. Stiff modes rule the phonons' mean energy, so the Huang–Rhys factor is a lower bound. This isn't the light of a transition within Nb's own d or f shells, which wasn't calculated. In our tests of an earlier version of this method in GaN, emission peaks were 0.15 to 0.9 eV too low, or 4 to 26% of its gap.", "Where Nb has a partly filled d or f shell, its levels are less sure, since r²SCAN misplaces such a shell.", "With the Fermi level at the valence-band top, the formation energy is 24.01 eV at a charge of −2. By these runs that charge is never stable, and in a larger cell the defect may not keep it.", "N₂ is taken as no richer than at 1000 K and 1 bar, and all else is at 0 K.", "The supercell's shape and volume were held, and the strain around this Nb reaches its images, so the formation energies may be too high or too low.", "The size correction reaches 1.8 eV in the first supercell, so the energy at a charge of +2 is less sure. HSE06 often makes so wide a gap too narrow, by a few tenths of an eV or, in the widest, by over 2 eV, so levels may lie further from one edge or both than is given, and one just inside the true gap may be missed. The edges' error also passes into the formation energies of charged states, and of those with a shallow or localised carrier.", "The chemical potentials rest on energies at 0 K in r²SCAN, by our DFT code, of the elements, the host and any competing phases, each relaxed within its symmetry and searched for lower magnetic states in small cells. Those phases were picked from lists of known and predicted crystals by earlier calculations and learned potentials' estimates, so one may have been missed. Unmeasured cells that seem to be only the host with a little of the guest weren't counted.", "The formation energy depends only on the difference between the two chemical potentials, and other pairs may give the same."], "on HSE06": ["Our DFT code then relaxed the perfect cell and six of the defect's structures in HSE06, on the same lattice. The perfect cell's atoms hardly moved. The valence-band top is the perfect cell's highest level, moved by HSE06's step from its k-point to the true top, and the gap of 5.8 eV is HSE06's by our DFT code.", "At each structure's end our DFT code searched for a lower electronic state, with the net spin free. The atoms were held in that search, so it can miss a state that is lower only once they have moved. For the states that count it found none more than 0.03 eV lower.", "With r²SCAN, VASP also relaxed the states that are stable or nearly so in a larger supercell, of 280 atoms whose images lie 13.0 Å apart, and corrected them likewise. That changed their energies by −0.21 eV at +2, −0.29 eV at +1 and −0.42 eV at 0. HSE06 wasn't run in that cell, and its energies at those charges are given the same changes. A still larger cell might move a level by up to as much again, either way. Any other charge takes the change of the nearest one that was repeated.", "As the Fermi level rises through the gap, the defect's charge goes from +2 to +1, then 0. (+2/+1) lies 1.80 eV above the valence-band top and 3.99 eV below the conduction-band bottom. (+1/0) lies 3.37 eV above the valence-band top and 2.42 eV below the conduction-band bottom. No negative state was found to be stable in the gap (though the crossing (0/−1) lies only 0.36 eV inside the conduction band).", "Counting from the valence-band top, the study from r²SCAN's energies, in the same gap, has (+2/+1) at 2.09 eV; (+1/0) at 3.53 eV.", "At a charge of +2, it has 4 N at 1.84 Å, where B had 4 N at 1.56 Å. At a charge of +1, with one unpaired electron and 71% of the atoms' spin on one Nb, it has 4 N at 1.87 Å, where B had 4 N at 1.56 Å. At a charge of 0, with two unpaired electrons and 69% of the atoms' spin on one Nb, it has 4 N at 1.91 Å, where B had 4 N at 1.56 Å.", "The defect's own relaxation in HSE06 gained 0.01 eV at +2, 0.01 eV at +1, 0.01 eV at 0, 0.01 eV at −1 and 0.02 eV at −2.", "At a charge of 0 the defect can capture a hole from the valence-band top, which frees 3.37 eV. The atoms then move, by 0.5 amu^½ Å in mass-weighted distance, and give 0.46 eV to phonons, so the emission peaks at 2.91 eV. Of that relaxation, 0.17 eV is the correction for the cell's size, mostly for the ions' polarisation beyond it. The motion and its forces are only those within the cell. By the forces that set off that motion, the phonons' mean energy is 129 meV, and so the Huang–Rhys factor is 3.5. That makes the band 0.57 eV wide at half its height in the cold, and 0.58 eV at 300 K. The two states' parabolas cross 4.6 eV up, which is the classical barrier to capture without light. Any error in HSE06's gap passes into these energies. Stiff modes rule the phonons' mean energy, so the Huang–Rhys factor is a lower bound. This isn't the light of a transition within Nb's own d or f shells, which wasn't calculated. This hybrid's light, as it's calculated here, wasn't checked against measurement.", "Where Nb has a partly filled d or f shell, its levels are less sure, since its starting structures and spins come from semilocal functionals, and a hybrid too can misplace such a shell.", "HSE06 often makes so wide a gap too narrow, by a few tenths of an eV or, in the widest, by over 2 eV, so levels may lie further from one edge or both than is given, and one just inside the true gap may be missed."], "on DD-RSH-CAM": ["Our DFT code then relaxed the perfect cell and six of the defect's structures in DD-RSH-CAM, on the same lattice. The perfect cell's atoms hardly moved. The valence-band top is the perfect cell's highest level, moved by DD-RSH-CAM's step from its k-point to the true top, and the gap of 6.5 eV is DD-RSH-CAM's by our DFT code. DD-RSH-CAM's share of exact exchange falls from 100% at short range to 22% at long range, which is the inverse of the crystal's electronic permittivity, and is half way between at 0.3 Å.", "At each structure's end our DFT code searched for a lower electronic state, with the net spin free. The atoms were held in that search, so it can miss a state that is lower only once they have moved. For the states that count it found none more than 0.03 eV lower.", "With r²SCAN, VASP also relaxed the states that are stable or nearly so in a larger supercell, of 280 atoms whose images lie 13.0 Å apart, and corrected them likewise. That changed their energies by −0.21 eV at +2, −0.29 eV at +1 and −0.42 eV at 0. DD-RSH-CAM wasn't run in that cell, and its energies at those charges are given the same changes. A still larger cell might move a level by up to as much again, either way. Any other charge takes the change of the nearest one that was repeated.", "As the Fermi level rises through the gap, the defect's charge goes from +2 to +1, then 0. (+2/+1) lies 2.22 eV above the valence-band top and 4.32 eV below the conduction-band bottom. (+1/0) lies 3.75 eV above the valence-band top and 2.79 eV below the conduction-band bottom. No negative state was found to be stable in the gap (though the crossing (0/−1) lies only 0.13 eV inside the conduction band).", "Counting from the valence-band top, the study from r²SCAN's energies, in HSE06's gap of 5.8 eV, has (+2/+1) at 2.09 eV; (+1/0) at 3.53 eV. That puts (+2/+1) 3.70 eV and (+1/0) 2.26 eV below HSE06's conduction-band bottom.", "At a charge of +2, it has 4 N at 1.84 Å, where B had 4 N at 1.56 Å. At a charge of +1, with one unpaired electron and 72% of the atoms' spin on one Nb, it has 4 N at 1.87 Å, where B had 4 N at 1.56 Å. At a charge of 0, with two unpaired electrons and 69% of the atoms' spin on one Nb, it has 4 N at 1.90 Å, where B had 4 N at 1.56 Å.", "The defect's own relaxation in DD-RSH-CAM gained 0.01 eV at +2, 0.02 eV at +1, 0.01 eV at 0, 0.02 eV at −1 and 0.08 eV at −2.", "At a charge of 0 the defect can capture a hole from the valence-band top, which frees 3.75 eV. The atoms then move, by 0.5 amu^½ Å in mass-weighted distance, and give 0.46 eV to phonons, so the emission peaks at 3.30 eV. Of that relaxation, 0.18 eV is the correction for the cell's size, mostly for the ions' polarisation beyond it. The motion and its forces are only those within the cell. By the forces that set off that motion, the phonons' mean energy is 133 meV, and so the Huang–Rhys factor is 3.4. That makes the band 0.58 eV wide at half its height in the cold, and 0.58 eV at 300 K. The two states' parabolas cross 5.9 eV up, which is the classical barrier to capture without light. Any error in DD-RSH-CAM's gap passes into these energies. Stiff modes rule the phonons' mean energy, so the Huang–Rhys factor is a lower bound. This isn't the light of a transition within Nb's own d or f shells, which wasn't calculated. This hybrid's light, as it's calculated here, wasn't checked against measurement.", "Where Nb has a partly filled d or f shell, its levels are less sure, since its starting structures and spins come from semilocal functionals, and a hybrid too can misplace such a shell."]}, "run_times": ["HSE06 single point, with a search for lower states, in our DFT code, 2 runs (128 atoms): 215 to 1,248 s each on 8 vCPUs (AMD EPYC, Intel Xeon).", "HSE06 relaxation, with a search for lower states, in our DFT code, 7 runs (128 atoms): 81 to 2,384 s each on 8 vCPUs (AMD EPYC, Intel Xeon).", "HSE06 band edges of the host in our DFT code (2 atoms): 5 s on 16 vCPUs (AMD EPYC).", "DD-RSH-CAM single point, with a search for lower states, in our DFT code, 2 runs (128 atoms): 271 to 1,221 s each on 8 vCPUs (AMD EPYC).", "DD-RSH-CAM relaxation, with a search for lower states, in our DFT code, 7 runs (128 atoms): 178 to 4,781 s each on 8 vCPUs (AMD EPYC, Intel Xeon).", "DD-RSH-CAM band edges of the host in our DFT code (2 atoms): 8 s on 16 vCPUs (AMD EPYC).", "HSE06 single point of a reference in our DFT code, 2 runs (1 to 12 atoms): 19 to 21 s each on 8 vCPUs (AMD EPYC).", "r²SCAN single point, with a search for lower states, in our DFT code, 4 runs (128 atoms): 38 to 267 s each on 8 vCPUs (AMD EPYC, Intel Xeon).", "r²SCAN single point of a reference in our DFT code, 2 runs (1 to 12 atoms): 3 to 9 s each on 8 vCPUs (AMD EPYC, Intel Xeon).", "G₀W₀ of the host in our DFT code (2 atoms): 7 s on 16 vCPUs (AMD EPYC).", "G₀W₀ of a doped supercell in our DFT code (128 atoms): 44 s on 16 vCPUs (AMD EPYC)."]}